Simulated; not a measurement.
{"formula": "PtP2O6F2", "space_group": "P-3", "property": "band gap", "method": {"name": "HSE06, without phonons or spin–orbit coupling, but for the values that name the coupling", "program": "dft", "known_error": "We have no test on such crystals, and in our tests on nine compounds of Pd, Pt or Ir without moments, none an oxide, fluoride or chloride, HSE06 missed the measured gap by 0.3 eV on average, either way."}, "notes": ["If this gap lies between the filled and the empty d levels of Pt, excitations within that shell can absorb light far below it.", "HSE06's band edges were sought on its k-mesh, at points where the ground state's bands lie at or near their edges, and where its own levels pointed to a narrower gap. So a place that symmetry doesn't fix is usually taken from those bands, and is only rough.", "The change that spin–orbit coupling makes to the gap is from HSE06 made self-consistent with it.", "Coordinates of k are in the reciprocal axes of the conventional cell."], "structure": {"cell": {"a": 4.797, "c": 6.79}, "sites": [["Pt", "1a", 0, 0, 0], ["P", "2d", "1/3", "2/3", 0.2314], ["O", "6g", 0.0373, 0.3489, 0.1751], ["F", "2d", "1/3", "2/3", 0.4581]], "relaxed_in": "r²SCAN+rVV10", "starting_structure": "a calculated one from the Alexandria database"}, "values": {"band_gap_eV": 4.42, "gap_type": "indirect", "valence_top_at": "near k = (0.44, −0.29, 0.24)", "conduction_bottom_at": "near k = (0.28, −0.12, 0.4)", "least_direct_gap_eV": 4.47, "least_direct_gap_at": "near k = (0.39, −0.19, 0.32)", "band_gap_with_spin_orbit_eV": 4.41, "least_direct_gap_with_spin_orbit_eV": 4.45}, "ground_state": {"method": "r²SCAN+rVV10", "program": "dft", "energy_above_hull_meV_per_atom": 0, "band_gap_eV": 2.96, "band_gap_with_spin_orbit_eV": 2.93, "magnetic_order": "none"}, "notes_on_the_results": {"notes": ["At their nearest, the two edges' k-points lie 0.29 Å⁻¹ apart."]}, "run_times": {"this_property": ["HSE06 single point with band energies, 2 runs (11 atoms): 10 s (24 k-points, bands at 3 k-points) and 18 s (81 k-points, bands at 7 k-points) on 16 vCPUs (AMD EPYC).", "HSE06+SOC single point with band energies (11 atoms, 24 k-points, bands at 3 k-points): 52 s on 16 vCPUs (AMD EPYC).", "Together these used 21 vCPU-minutes."]}}